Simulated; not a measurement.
{"formula": "MgPdAl", "space_group": "Pbcm", "property": "relaxed structure and formation energy", "method": {"name": "r²SCAN", "program": "dft", "known_error": "On alloys and other crystals with few anions or none in our tests, it missed measured formation enthalpies by 0.05 eV per atom and volumes by 1.5% on average. Its competing phases and elements may have used any of our builds. Put on one zero, their energies agreed within 0.13 meV per atom in nine of ten, but about one magnetic run in fifty ended in another state."}, "notes": ["A learned potential took the relaxation's first steps, and DFT finished it. No distortion of lower symmetry was looked for, except any that an order of spins or orbitals brings, so the crystal may be unstable against one.", "The hull is built from a list of measured and predicted phases of these elements, in the same method. Most of those were relaxed by a learned potential and then loosely by DFT, which in a few left the potential's cell as it was.", "In our tests the cohesive energies of 22 transition metals missed by 0.4 eV per atom on average, and a compound carries its elements' errors in proportion.", "The states at the Fermi level are averaged over about 0.1 eV.", "The formation energy is relative to hcp Mg, fcc Pd (ferromagnetic in r²SCAN, unlike the real metal; the moments lower that metal by about 10 meV per Pd atom) and fcc Al."], "values": {"formation_energy_eV_per_atom": -0.627, "energy_above_hull_meV_per_atom": 40, "cohesive_energy_eV_per_atom": 3.76, "band_gap_eV": 0.0, "states_at_fermi_level_per_eV_per_atom": 0.25, "unenhanced_sommerfeld_coefficient_mJ_per_K2_per_mol_of_atoms": 0.6, "density_g_per_cm3": 5.1, "volume_Å3_per_atom": 17.1, "magnetic_order": "none", "dimensions_of_bonding": 3, "is_polar": false, "nearest_neighbours_Å": {"Pd–Al": 2.52, "Mg–Pd": 2.78}, "neighbours": {"Mg": "5 Pd at 2.78 to 2.92 Å, 6 Al (2 at 3.11, 2 at 3.12 and 2 at 3.15 Å) and 4 Mg (2 at 3.40 and 2 at 3.45 Å)", "Pd": "4 Al (2 at 2.52 and 2 at 2.56 Å) and 5 Mg at 2.78 to 2.92 Å", "Al": "4 Pd (2 at 2.52 and 2 at 2.56 Å), 2 Al at 2.64 Å and 6 Mg (2 at 3.11, 2 at 3.12 and 2 at 3.15 Å)"}, "shortest_distances_of_other_pairs_Å": {"Pd–Pd": 3.1}, "lowest_mixture_of_other_formulas": [{"formula": "Mg3Pd2Al", "space_group": "Fd-3m", "share_of_atoms": 0.5, "formation_energy_eV_per_atom": -0.647, "structure_is_by_analogy": true}, {"formula": "Mg2Pd2Al3", "space_group": "C2/m", "share_of_atoms": 0.292, "formation_energy_eV_per_atom": -0.603, "structure_is_from": "OQMD"}, {"formula": "Pd2Al3", "space_group": "P-3m1", "share_of_atoms": 0.208, "formation_energy_eV_per_atom": -0.804, "structure_is_from": "the Materials Project"}], "energy_above_that_mixture_meV_per_atom": 40}, "structure": {"cell": {"a": 5.184, "b": 7.497, "c": 5.28}, "sites": [["Mg", "4d", 0.1447, 0.1015, 0.25], ["Pd", "4d", 0.3524, 0.463, 0.25], ["Al", "4c", 0.643, 0.25, 0]], "relaxed_in": "r²SCAN", "before_relaxation": {"source": "a guess, made by putting other elements into another crystal's structure, and relaxing or resizing it with learned potentials", "space_group": "Pbcm", "cell": {"a": 5.151, "b": 7.493, "c": 5.31}, "sites": [["Mg", "4d", 0.146, 0.1021, 0.25], ["Pd", "4d", 0.3528, 0.464, 0.25], ["Al", "4c", 0.6441, 0.25, 0]]}}, "notes_on_the_results": {"notes": ["Another structure of this formula, one from Alexandria in space group Imma, lies 21 meV per atom below the crystal. That structure has a formation energy of −0.648 eV per atom and 16.6 Å³ per atom, and is listed with 6 atoms in its primitive cell. On its own mesh of k-points, that structure's gap is zero in r²SCAN.", "The relaxed crystal is itself among the listed phases, one built by analogy with a form of CaPdAl.", "No lower state came from starting with parallel spins.", "Its electrons could fill whole bands, but these overlap the next by at least 1.71 eV."]}, "run_times": {"relaxation_and_ground_state": ["The learned potential PET-MAD, first guess at the structure, which DFT may not use (12 atoms): 10 s on 4 vCPUs (AMD EPYC).", "r²SCAN single point, 5 runs (12 atoms): from 11 s (150 k-points, light settings) to 27 s (420 k-points) on 4 vCPUs (Intel Xeon), summing to 1.7 min.", "r²SCAN relaxation (12 atoms, 200 k-points, 5 steps): 8 s on 16 vCPUs (AMD EPYC).", "r²SCAN single point with band energies (12 atoms, 216 k-points, bands at 205 k-points): 9 s on 16 vCPUs (AMD EPYC).", "Together these used 12 vCPU-minutes."]}}